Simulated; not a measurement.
{"formula": "CsKAgBr3", "space_group": "P2_1/m", "property": "refractive index and optical absorption", "method": {"name": "r²SCAN+rVV10 by independent particles, moved to HSE06's gap, without excitons, local fields, phonons or spin–orbit coupling", "program": "dft", "known_error": "In our tests on 54 crystals with direct gaps over 1.2 eV, it missed the refractive index measured below the gap by 3% on average, while Abbe numbers were about a quarter too high, and absorption near the edge was often only half the measured."}, "notes": ["The onsets share the error of HSE06's gap. In our tests on 80 compounds of Cu or Ag, HSE06 missed the measured gap by 0.35 eV on average, and was usually too narrow.", "The remaining notes are on the crystal's structure and ground state.", "r²SCAN+rVV10 puts Cu's and Ag's filled d levels too high, so such a compound's gap is typically 1 to 2 eV too narrow, and can close."], "caution": "Some of these results are doubtful; see the notes after them.", "values": {"refractive_index_at_long_wavelengths": 1.72, "electronic_permittivity": 2.95, "refractive_index_at_589_nm": 1.75, "refractive_index_at_589_nm_by_polarisation": {"at 42° from c": 1.74, "at 27° from a": 1.75, "along b": 1.76}, "birefringence_at_long_wavelengths": 0.017, "birefringence_at_589_nm": 0.02, "abbe_number": 28, "onset_of_direct_absorption_at_1_per_μm_eV": 3.91, "onset_above_band_gap_eV": 0.03, "onset_of_direct_absorption_at_10_per_μm_eV": 4.23, "direct_absorption_at_589_nm_per_μm": 0, "efficiency_of_an_ideal_solar_cell_0.5_μm_thick_by_direct_absorption_percent": 0.1}, "structure": {"cell": {"a": 9.838, "b": 4.574, "c": 10.168, "beta": 105.54}, "sites": [["Cs", "2e", 0.2034, 0.25, 0.2364], ["K", "2e", 0.6647, 0.25, 0.1398], ["Ag", "2e", 0.0817, 0.25, 0.5935], ["Br", "2e", 0.0967, 0.25, 0.8588], ["Br", "2e", 0.5439, 0.25, 0.8144], ["Br", "2e", 0.7945, 0.25, 0.4732]], "relaxed_in": "r²SCAN+rVV10", "starting_structure": "a calculated one from the Alexandria database"}, "ground_state": {"method": "r²SCAN+rVV10", "program": "dft", "energy_above_hull_meV_per_atom": 39, "magnetic_order": "none"}, "notes_on_the_results": {"notes": ["Every transition is moved up by 0.85 eV, which makes the least direct gap 3.89 eV, as in HSE06. That is also its band gap, to within 0.02 eV.", "The transition across r²SCAN+rVV10's least direct gap, at Γ, is allowed: its Kane energy 2|p|²/m is 1.86 eV, as a mean over polarisations. That is summed over the 2 transitions within about 0.03 eV of the lowest.", "Some polarisation reaches 1 per μm at 3.89 eV, and at 4.09 eV all of them do, a spread of 0.20 eV. The first polarisation lies along b and the last at 26° from c, 90° apart.", "Up to 11 eV, the mean ε₂, smoothed by 0.1 eV, has peaks of 0.84 at 4.3 eV and 4.0 at 7.9 eV.", "Spin–orbit coupling, which is left out, narrows the band gap by 0.09 eV, and may move the onsets by as much."]}, "run_times": {"this_property": ["HSE06 single point with band energies (12 atoms, 12 k-points, bands at 6 k-points): 9 s on 16 vCPUs (AMD EPYC).", "r²SCAN+rVV10 single point with independent-particle optics (12 atoms, 36 k-points, 18-point k-mesh for the optics, 133 bands, k·p interpolation between the k-points): 2.0 min on 4 vCPUs (Intel Xeon).", "r²SCAN+rVV10 single point with independent-particle optics (12 atoms, 36 k-points, 1 k-point for the optics, 30 empty bands): 69 s on 4 vCPUs (Intel Xeon).", "Together these used 15 vCPU-minutes."]}}